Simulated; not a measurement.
{"formula": "Ca2InSi2", "space_group": "P4/mbm", "property": "Bader charges", "method": {"name": "r²SCAN, with Bader's analysis of the density", "program": "our DFT code", "known_error": "In our tests on over 100 crystals, our DFT code's and VASP's mean charges of an element differed by 0.01 e in the median, and by about 0.3 e at most, in perchlorates, where our DFT code's match a calculation with all the electrons."}, "notes": ["A Bader charge is not an oxidation state: in a salt it's usually smaller, and in an alloy it also counts how the atoms share the space.", "Our own script averages the atoms' charges, and gives any maximum of the density on a bond between two like atoms of a non-metal or metalloid to those atoms.", "Electrons between the atoms, as in an electride, count as an atom's unless the density has a maximum there."], "structure": {"cell": {"a": 7.149, "c": 4.527}, "sites": [["Ca", "4g", 0.176, 0.676, 0], ["In", "2b", 0, 0, 0.5], ["Si", "4h", 0.3835, 0.8835, 0.5]], "relaxed_in": "r²SCAN", "starting_structure": "a calculated one from the Alexandria database"}, "values": {"mean_charges_e": {"Ca": 1.34, "In": -0.33, "Si": -1.17}, "mean_basin_volumes_Å3": {"Ca": 14.4, "In": 30.3, "Si": 28.3}}, "ground_state": {"method": "r²SCAN", "program": "our DFT code", "energy_above_hull_meV_per_atom": 58, "magnetic_order": "none"}, "run_times": {"this_property": ["Our DFT code, r²SCAN single point with Bader charges (10 atoms, 384 k-points): 28 s on 4 vCPUs (Intel Xeon)."]}}